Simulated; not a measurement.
{"material": "amorphous SiO₂/largely crystalline HfO₂ with an oxide layer of 75% Sm and 25% P", "family": "dipole layers between amorphous silica and largely crystalline hafnia", "design": {"dopant": "Sm", "codopant": "P", "share": 25}, "added_cations_1e14_per_cm2": {"P": 1.81, "Sm": 5.44}, "method": "Learned potentials made this structure. NEP89 quenched the two films, and PET-MAD relaxed them, and then, with every mass set to 25 u, melted the middle of the stack at 5000 K, held it at 3200 K for 4.5 ps, cooled it to 1400 K in 9 ps and then to 100 K, and relaxed it. r²SCAN in our DFT code at 500 eV (PAW, Γ point, dipole correction) then relaxed it for up to 12 steps, towards 0.12 eV/Å. Atoms tagged 0 stayed where the potentials put them, and those tagged 2 moved as one body. The undoped stacks' and crystalline oxides' values were calculated beforehand in our DFT code, with the same PAW files. A threshold shift is the vacuum step of a blank, which is the same stack with a layer of HfO₂, less this stack's. The learned potential is poor for open 4f shells, so it melted Y in place of Sm, and only the DFT relaxation tells the two apart. There Sm is trivalent, with its 4f electrons held in the core, so their levels are left out of the gap. In trials with P alone, no chain of bonds joined the silica to the hafnia in 3 of 16 cells. The shift of such a cell is that of two separate faces with the oxide between them, and not of a bonded gate stack.", "check_against_measurements": "This method missed its check: for six elements, differences between mean shifts were 0.32 V off, where 0.25 was allowed and predicting no change gives 0.44. That supports a large change's direction, and not its size. The other quantities are unchecked. No measured shift was compared for P. No measured shift was compared for Sm.", "limits": "There is no silicon channel, gate metal or fixed charge, and the layer was put at the interface by hand. The potentials have no explicit long-range electrostatics. PET-MAD's energies favour large dipoles more than r²SCAN's do, so it probably exaggerates differences between layers. The slab's free faces can set its gap. The melt's height is fixed by an assumed volume for each oxide, which the added thickness mostly repeats.", "note": "This is one small glass. Its step scatters from glass to glass by 0.6 to 1.2 V, depending on the layer, so only the mean of many is a prediction. A state's shares are as our DFT code divides it among the atoms, and another division would give other shares.", "caution": "Some of these results are doubtful; see the notes after them.", "zero_of_the_shifts": "The blank only adds HfO₂ to HfO₂, which should shift nothing, yet its vacuum step lies 0.26 ± 0.05 V from that of the stack with no layer, for an unknown cause. So the zero of these shifts is unsure by about that much, and those from the blank were mostly more negative than the measured ones.", "threshold_shift_of_all_cells_V": {"mean": -0.531, "standard_error": 0.08, "cells": 126, "mean_from_the_stack_with_no_layer": -0.278}, "r2SCAN": {"vacuum_step_hafnia_less_silica_eV": -1.957, "slab_gap_eV": 4.018, "highest_filled_state_shares": {"O": 0.93, "Si": 0.05, "Hf": 0.0, "Sm": 0.02, "P": 0.0}, "lowest_empty_state_shares": {"O": 0.42, "Si": 0.0, "Hf": 0.56, "Sm": 0.02, "P": 0.0}, "threshold_shift_V": 0.013, "largest_force_left_eV_per_angstrom": 0.108, "dopants": {"P": {"effective_coordination_number": 3.97, "oxygen_bond_angstrom": 1.542, "share_of_its_oxygens_on_Si": 0.12, "share_of_its_oxygens_on_Hf": 0.12}, "Sm": {"effective_coordination_number": 5.8, "oxygen_bond_angstrom": 2.357, "share_of_its_oxygens_on_Si": 0.33, "share_of_its_oxygens_on_Hf": 0.57}}, "Si_O_Si_bridges": 43, "oxygens_on_one_Si": 10, "O_O_bonds": 0}, "structure_from_the_learned_potentials": {"cell_angstrom": [10.5, 10.5, 30.0], "elements": "O O O O O Si Si O Si Si Si Si O O O O O O Si O O O Si O Si Si O Si Si O O O O O O Si O O O O Si O O O O Si Si Si O O O Si Si Si O O O O O O O Si O O O Si O O Si Si O O Hf Hf O Hf Hf O Hf O O O O O Hf O O O O Hf O O Hf Hf Hf Hf Hf O Hf O O Hf Hf O O O O O O O O Hf O O Hf O Hf O O O O O Hf O O Hf O O O O O Hf O O O O Hf O Hf O O O Hf O Sm O O O O O Sm P O O Sm O Sm O O Sm O Sm O O O P", "tags": "1110001010101101001111000100110001011100111010110101001111011100011100002121211222111211111221211111222121112222222222212111111221222111211212221111111111111111111111", "positions_angstrom": [[7.69, 0.859, 10.204], [9.798, 6.601, 10.831], [10.153, 8.004, 13.028], [3.056, 2.138, 5.486], [9.836, 2.84, 7.778], [6.588, 8.017, 8.735], [1.33, 4.752, 14.85], [6.633, 6.939, 7.531], [2.79, 8.238, 9.514], [5.746, 5.693, 7.043], [5.549, 4.064, 12.578], [9.728, 3.36, 6.224], [1.259, 7.903, 9.896], [3.641, 9.827, 12.938], [7.892, 8.933, 8.581], [3.056, 1.181, 11.111], [4.562, 0.267, 6.653], [6.863, 2.815, 7.718], [6.398, 6.938, 11.767], [1.519, 3.128, 11.781], [6.533, 2.759, 12.204], [6.421, 7.366, 10.206], [1.737, 2.535, 6.319], [1.404, 1.349, 7.396], [3.181, 6.99, 6.899], [0.746, 6.367, 10.131], [0.522, 5.616, 8.728], [4.098, 9.515, 7.52], [9.277, 7.899, 11.686], [7.561, 0.629, 14.845], [2.936, 9.624, 8.671], [5.341, 8.984, 8.409], [10.031, 4.957, 6.349], [0.814, 0.562, 12.272], [1.696, 6.51, 6.497], [1.474, 1.595, 11.256], [3.668, 8.265, 10.841], [1.887, 5.555, 10.95], [3.284, 7.019, 8.533], [5.412, 4.876, 8.404], [4.106, 0.747, 12.271], [0.642, 1.619, 9.86], [6.348, 5.34, 11.942], [1.871, 3.975, 7.088], [4.035, 4.156, 11.929], [6.883, 3.196, 6.124], [2.866, 6.876, 16.765], [2.422, 4.442, 12.013], [3.531, 8.483, 6.397], [4.279, 1.699, 13.54], [0.426, 2.668, 5.364], [3.738, 8.241, 12.46], [5.512, 3.273, 8.519], [0.095, 1.511, 8.351], [10.27, 5.115, 14.88], [7.825, 7.465, 12.385], [2.093, 5.679, 15.971], [2.473, 7.727, 13.247], [6.562, 4.777, 5.994], [5.525, 0.458, 11.518], [9.178, 9.257, 10.752], [8.573, 10.134, 9.474], [9.449, 0.382, 8.253], [4.343, 6.039, 6.318], [8.344, 2.953, 5.516], [6.459, 1.653, 10.958], [5.629, 2.605, 9.945], [5.222, 7.591, 12.692], [0.892, 5.282, 7.189], [4.426, 1.811, 6.277], [4.299, 2.592, 7.7], [5.72, 2.302, 5.428], [7.473, 1.863, 24.206], [0.479, 3.382, 20.491], [2.22, 0.72, 24.626], [0.302, 6.31, 18.573], [3.973, 1.87, 24.206], [7.713, 4.198, 18.708], [0.643, 0.062, 20.14], [2.217, 5.973, 24.634], [0.47, 3.123, 22.627], [9.22, 8.413, 24.575], [10.118, 7.143, 16.939], [1.534, 10.49, 18.37], [3.821, 1.825, 20.741], [5.725, 0.719, 24.629], [5.958, 3.112, 16.698], [7.167, 6.195, 16.037], [3.902, 3.169, 19.345], [7.268, 0.57, 20.247], [7.29, 1.641, 18.575], [0.468, 5.648, 22.819], [3.968, 7.123, 24.204], [3.47, 10.187, 17.543], [9.221, 9.781, 23.097], [5.609, 5.069, 16.061], [8.573, 8.3, 20.085], [9.93, 1.748, 19.684], [7.636, 5.302, 20.306], [9.488, 6.496, 20.076], [9.218, 5.971, 24.636], [0.47, 1.866, 24.207], [5.722, 9.784, 23.101], [5.808, 9.765, 21.016], [5.72, 5.975, 24.633], [10.349, 8.722, 19.153], [2.319, 8.426, 16.592], [1.782, 1.744, 20.708], [7.473, 0.398, 22.808], [5.72, 3.162, 24.581], [9.221, 3.158, 24.589], [2.22, 9.787, 23.097], [2.217, 8.414, 24.57], [0.469, 8.374, 22.617], [7.471, 7.12, 24.206], [0.469, 0.401, 22.811], [9.22, 4.53, 23.114], [7.48, 3.121, 22.628], [5.716, 8.416, 24.576], [4.217, 6.951, 20.5], [3.971, 8.375, 22.617], [2.133, 4.599, 20.847], [3.795, 5.282, 19.721], [5.071, 5.07, 18.113], [7.462, 9.505, 18.946], [5.929, 3.182, 18.77], [2.248, 9.597, 20.989], [7.475, 8.37, 22.619], [3.969, 5.648, 22.82], [4.0, 0.376, 19.374], [3.974, 0.401, 22.813], [5.72, 4.536, 23.111], [2.222, 3.161, 24.581], [4.285, 8.563, 18.456], [9.223, 4.216, 21.071], [5.745, 4.663, 20.727], [0.468, 7.122, 24.203], [7.082, 7.043, 19.458], [4.084, 8.872, 20.443], [9.219, 0.714, 24.627], [9.096, 10.094, 20.98], [7.472, 5.647, 22.82], [2.217, 4.534, 23.11], [3.972, 3.123, 22.624], [5.465, 1.477, 15.282], [9.057, 0.4, 16.857], [1.76, 3.122, 15.08], [3.23, 1.718, 16.613], [1.486, 0.509, 15.43], [0.113, 4.358, 18.682], [9.038, 6.934, 14.949], [8.435, 10.18, 15.624], [7.718, 8.863, 16.024], [0.725, 2.232, 17.087], [1.199, 9.521, 13.598], [4.427, 6.794, 16.315], [0.275, 9.356, 17.04], [5.496, 4.234, 14.209], [9.714, 9.528, 14.966], [6.202, 8.132, 17.456], [5.858, 1.967, 20.612], [9.176, 2.558, 17.819], [2.089, 5.014, 13.473], [5.13, 10.165, 16.479], [2.412, 6.394, 18.351], [1.78, 1.903, 16.06]]}, "structure_after_r2SCAN": {"cell_angstrom": [10.5, 10.5, 30.0], "elements": "O O O O O Si Si O Si Si Si Si O O O O O O Si O O O Si O Si Si O Si Si O O O O O O Si O O O O Si O O O O Si Si Si O O O Si Si Si O O O O O O O Si O O O Si O O Si Si O O Hf Hf O Hf Hf O Hf O O O O O Hf O O O O Hf O O Hf Hf Hf Hf Hf O Hf O O Hf Hf O O O O O O O O Hf O O Hf O Hf O O O O O Hf O O Hf O O O O O Hf O O O O Hf O Hf O O O Hf O Sm O O O O O Sm P O O Sm O Sm O O Sm O Sm O O O P", "tags": "1110001010101101001111000100110001011100111010110101001111011100011100002121211222111211111221211111222121112222222222212111111221222111211212221111111111111111111111", "positions_angstrom": [[7.714, 0.882, 10.198], [9.802, 6.626, 10.789], [10.277, 8.026, 12.949], [3.056, 2.138, 5.486], [9.836, 2.84, 7.778], [6.588, 8.017, 8.735], [1.316, 4.842, 14.76], [6.633, 6.939, 7.531], [2.802, 8.24, 9.511], [5.746, 5.693, 7.043], [5.56, 4.123, 12.503], [9.728, 3.36, 6.224], [1.257, 7.946, 9.874], [3.709, 9.848, 12.855], [7.892, 8.933, 8.581], [3.065, 1.134, 10.942], [4.562, 0.267, 6.653], [6.863, 2.815, 7.718], [6.489, 6.967, 11.76], [1.621, 3.17, 11.653], [6.535, 2.787, 12.201], [6.466, 7.372, 10.205], [1.737, 2.535, 6.319], [1.404, 1.349, 7.396], [3.181, 6.99, 6.899], [0.753, 6.406, 10.096], [0.522, 5.616, 8.728], [4.098, 9.515, 7.52], [9.352, 7.944, 11.644], [7.509, 0.702, 14.409], [2.936, 9.624, 8.671], [5.341, 8.984, 8.409], [10.031, 4.957, 6.349], [0.917, 0.652, 12.301], [1.696, 6.51, 6.497], [1.52, 1.623, 11.198], [3.693, 8.228, 10.832], [1.926, 5.631, 10.885], [3.284, 7.019, 8.533], [5.412, 4.876, 8.404], [4.088, 0.772, 12.144], [0.603, 1.62, 9.863], [6.446, 5.369, 11.935], [1.871, 3.975, 7.088], [4.074, 4.29, 11.833], [6.883, 3.196, 6.124], [2.795, 7.074, 16.576], [2.453, 4.509, 11.928], [3.531, 8.483, 6.397], [4.138, 1.807, 13.352], [0.426, 2.668, 5.364], [3.837, 8.245, 12.444], [5.512, 3.273, 8.519], [0.095, 1.511, 8.351], [10.239, 5.119, 14.865], [7.914, 7.503, 12.382], [2.067, 5.812, 15.84], [2.649, 7.702, 13.312], [6.562, 4.777, 5.994], [5.547, 0.484, 11.48], [9.211, 9.296, 10.731], [8.575, 10.147, 9.458], [9.449, 0.382, 8.253], [4.343, 6.039, 6.318], [8.344, 2.953, 5.516], [6.487, 1.678, 10.946], [5.638, 2.63, 9.954], [5.335, 7.642, 12.677], [0.892, 5.282, 7.189], [4.426, 1.811, 6.277], [4.299, 2.592, 7.7], [5.72, 2.302, 5.428], [7.53, 2.142, 24.038], [0.495, 3.629, 20.312], [2.277, 0.999, 24.458], [0.314, 6.635, 18.558], [4.029, 2.149, 24.038], [7.699, 4.503, 18.579], [0.672, 0.327, 20.041], [2.274, 6.252, 24.466], [0.526, 3.402, 22.459], [9.277, 8.692, 24.407], [10.088, 7.323, 16.897], [1.545, 10.684, 18.288], [3.861, 2.032, 20.566], [5.782, 0.999, 24.461], [6.042, 3.383, 16.573], [7.088, 6.398, 15.864], [3.934, 3.446, 19.249], [7.356, 0.868, 20.05], [7.314, 1.922, 18.399], [0.524, 5.928, 22.651], [4.025, 7.402, 24.036], [3.434, 10.402, 17.329], [9.278, 10.06, 22.929], [5.534, 5.276, 15.919], [8.534, 8.555, 20.04], [9.935, 1.996, 19.509], [7.652, 5.565, 20.192], [9.446, 6.762, 20.044], [9.275, 6.25, 24.468], [0.526, 2.145, 24.039], [5.778, 10.064, 22.933], [5.882, 10.021, 20.828], [5.777, 6.255, 24.465], [10.386, 8.9, 19.134], [2.213, 8.606, 16.359], [1.818, 2.013, 20.546], [7.529, 0.677, 22.64], [5.776, 3.441, 24.413], [9.278, 3.437, 24.421], [2.276, 10.066, 22.929], [2.274, 8.694, 24.401], [0.526, 8.654, 22.448], [7.528, 7.4, 24.038], [0.526, 0.681, 22.643], [9.276, 4.81, 22.946], [7.536, 3.4, 22.46], [5.773, 8.695, 24.407], [4.264, 7.218, 20.324], [4.028, 8.654, 22.449], [2.128, 4.899, 20.68], [3.784, 5.555, 19.564], [5.06, 5.324, 17.955], [7.59, 9.781, 18.775], [5.943, 3.453, 18.638], [2.332, 9.901, 20.843], [7.532, 8.649, 22.451], [4.026, 5.927, 22.652], [4.044, 0.633, 19.159], [4.03, 0.68, 22.645], [5.777, 4.815, 22.943], [2.279, 3.44, 24.413], [4.208, 8.798, 18.272], [9.258, 4.461, 20.915], [5.768, 4.929, 20.603], [0.525, 7.402, 24.035], [7.075, 7.315, 19.349], [4.14, 9.14, 20.263], [9.276, 0.994, 24.459], [9.142, 10.378, 20.845], [7.529, 5.926, 22.652], [2.274, 4.813, 22.942], [4.029, 3.402, 22.456], [5.513, 1.726, 15.058], [8.99, 0.816, 16.447], [1.785, 3.233, 14.969], [3.342, 2.03, 16.564], [1.65, 0.662, 15.532], [0.119, 4.68, 18.565], [9.046, 7.049, 14.806], [8.44, 10.426, 15.296], [7.819, 9.123, 15.883], [0.85, 2.485, 17.083], [1.366, 9.561, 13.655], [4.355, 6.993, 16.131], [0.125, 9.628, 16.967], [5.442, 4.267, 14.128], [9.733, 9.786, 14.702], [6.206, 8.335, 17.282], [5.896, 2.206, 20.448], [9.175, 2.948, 17.545], [2.033, 5.082, 13.362], [5.097, 10.347, 16.274], [2.409, 6.642, 18.189], [1.88, 2.121, 16.05]]}, "notes_on_the_results": {"known_limit": "Where our DFT code holds a lanthanide's 4f shell in the core, it uses pslibrary's PAW files with an added f projector. That projector was set by agreement with VASP, so a repeat in VASP isn't wholly independent. "}, "run_times": ["melt and quench of 2 cells with the learned potential PET-MAD, 64 runs (166 atoms): 2,978 to 6,451 s each on 4 vCPUs (AMD EPYC, Intel Xeon).", "r²SCAN relaxation in our DFT code, 128 runs (166 atoms): 169 to 1,270 s each on 16 vCPUs (AMD EPYC, Intel Xeon).", "HSE06 single point in our DFT code, 3 runs (166 atoms): 434 to 578 s each on 16 vCPUs (AMD EPYC)."]}